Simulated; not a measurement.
{"material": "amorphous SiO₂/largely crystalline HfO₂ with an oxide layer of 50% Ce and 50% Y", "family": "dipole layers between amorphous silica and largely crystalline hafnia", "design": {"dopant": "Y", "codopant": "Ce", "share": 50}, "added_cations_1e14_per_cm2": {"Ce": 3.63, "Y": 3.63}, "method": "Learned potentials made this structure. NEP89 quenched the two films, and PET-MAD relaxed them, and then, with every mass set to 25 u, melted the middle of the stack at 5000 K, held it at 3200 K for 4.5 ps, cooled it to 1400 K in 9 ps and then to 100 K, and relaxed it. r²SCAN at 500 eV (PAW, Γ point, dipole correction) then relaxed it for up to 12 steps, towards 0.12 eV/Å. Atoms tagged 0 stayed where the potentials put them, and those tagged 2 moved as one body. The undoped stacks' and crystalline oxides' values were calculated beforehand in the DFT code, with the same PAW files. A threshold shift is the vacuum step of a blank, which is the same stack with a layer of HfO₂, less this stack's.", "check_against_measurements": "This method missed its check: for six elements, differences between mean shifts were 0.32 V off, where 0.25 was allowed and predicting no change gives 0.44. That supports a large change's direction, and not its size. The other quantities are unchecked. No measured shift was compared for Ce. Measured with Y alone, in other stacks: −0.14 V for 0.1 nm of its oxide, and −0.22 V for 0.7 nm (Zheng et al., IEEE Transactions on Electron Devices, 2022).", "limits": "There is no silicon channel, gate metal or fixed charge, and the layer was put at the interface by hand. The potentials have no explicit long-range electrostatics. PET-MAD's energies favour large dipoles more than r²SCAN's do, so it probably exaggerates differences between layers. The slab's free faces can set its gap. The melt's height is fixed by an assumed volume for each oxide, which the added thickness mostly repeats.", "note": "This is one small glass. Its step scatters from glass to glass by 0.6 to 1.2 V, depending on the layer, so only the mean of many is a prediction. A state's shares are as the DFT code divides it among the atoms, and another division would give other shares.", "zero_of_the_shifts": "The blank only adds HfO₂ to HfO₂, which should shift nothing, yet its vacuum step lies 0.26 ± 0.05 V from that of the stack with no layer, for an unknown cause. So the zero of these shifts is unsure by about that much, and those from the blank were mostly more negative than the measured ones.", "threshold_shift_of_all_cells_V": {"mean": -0.413, "standard_error": 0.062, "cells": 125, "mean_from_the_stack_with_no_layer": -0.145}, "r2SCAN": {"vacuum_step_hafnia_less_silica_eV": -0.605, "slab_gap_eV": 1.708, "highest_filled_state_shares": {"O": 0.95, "Si": 0.0, "Hf": 0.05, "Y": 0.0, "Ce": 0.0}, "lowest_empty_state_shares": {"O": 0.03, "Si": 0.0, "Hf": 0.0, "Y": 0.0, "Ce": 0.97}, "threshold_shift_V": -0.76, "largest_force_left_eV_per_angstrom": 0.097, "dopants": {"Ce": {"effective_coordination_number": 4.01, "oxygen_bond_angstrom": 2.173, "share_of_its_oxygens_on_Si": 0.25, "share_of_its_oxygens_on_Hf": 0.62}, "Y": {"effective_coordination_number": 5.53, "oxygen_bond_angstrom": 2.272, "share_of_its_oxygens_on_Si": 0.29, "share_of_its_oxygens_on_Hf": 0.67}}, "Si_O_Si_bridges": 43, "oxygens_on_one_Si": 10, "O_O_bonds": 0}, "structure_from_the_learned_potentials": {"cell_angstrom": [10.5, 10.5, 30.0], "elements": "O O O O O Si Si O Si Si Si Si O O O O O O Si O O O Si O Si Si O Si Si O O O O O O Si O O O O Si O O O O Si Si Si O O O Si Si Si O O O O O O O Si O O O Si O O Si Si O O Hf O O O Hf Hf O O O O Hf O O Hf O O Hf O Hf O O O Hf O O O O O Hf Hf O O O O O O O Hf O O O O O O O Hf Hf Hf Hf O O O O O Hf O O Hf Hf O O Hf Hf O O Hf Hf O Hf Hf O O O Y O O O O Ce O O O O O Ce O O Y Y Ce Ce O Y O", "tags": "0001110111010010110000111011001110100011000101001010110000100111100011111221121121211121112222111222211222222112111211222111222222121121121112211111111111111111111111", "positions_angstrom": [[0.65, 7.372, 8.912], [7.923, 1.244, 9.141], [8.606, 9.774, 6.128], [6.696, 2.14, 16.718], [2.789, 10.333, 11.156], [7.472, 7.054, 10.282], [7.054, 9.508, 6.57], [7.157, 5.784, 11.265], [8.27, 2.802, 9.497], [6.228, 4.452, 11.093], [3.577, 5.791, 7.503], [3.828, 0.194, 12.327], [9.646, 9.429, 8.435], [1.666, 3.479, 5.576], [8.979, 7.635, 10.443], [0.365, 2.667, 7.674], [1.964, 10.298, 15.993], [4.96, 9.518, 12.343], [6.63, 6.561, 7.306], [2.725, 1.775, 7.197], [2.504, 6.864, 6.904], [7.392, 6.573, 8.75], [5.314, 1.691, 15.927], [0.554, 1.219, 11.601], [2.064, 9.657, 14.505], [6.426, 0.661, 8.878], [5.751, 0.244, 10.265], [10.234, 2.641, 11.833], [10.016, 9.482, 6.867], [9.395, 3.806, 5.803], [9.647, 3.026, 10.356], [3.875, 6.721, 11.304], [6.37, 8.164, 10.625], [0.58, 0.2, 6.684], [7.824, 0.783, 18.582], [1.262, 1.297, 7.687], [8.175, 3.65, 8.116], [7.003, 2.709, 5.877], [7.101, 3.242, 10.532], [5.014, 4.694, 10.072], [0.353, 3.848, 6.527], [1.536, 0.612, 9.116], [5.041, 6.431, 7.594], [3.04, 0.226, 13.72], [3.737, 4.37, 6.757], [4.684, 2.835, 13.178], [5.783, 1.675, 6.186], [3.136, 2.977, 6.192], [0.659, 3.708, 12.613], [4.432, 2.27, 5.459], [5.577, 2.289, 14.412], [7.929, 3.869, 6.53], [3.577, 5.413, 10.414], [1.319, 0.148, 10.633], [6.676, 9.743, 8.143], [6.801, 7.912, 6.401], [5.627, 1.62, 7.82], [6.175, 0.134, 5.744], [4.522, 1.641, 12.105], [0.434, 5.36, 7.144], [0.163, 8.031, 6.451], [10.131, 8.414, 9.616], [0.363, 9.338, 10.735], [2.988, 8.298, 14.604], [5.798, 7.818, 14.452], [0.928, 6.899, 7.357], [2.892, 5.455, 8.934], [7.207, 5.324, 6.419], [6.268, 9.615, 11.343], [2.147, 4.327, 12.878], [2.657, 4.455, 11.334], [3.191, 3.278, 13.59], [10.324, 3.953, 17.516], [1.433, 0.158, 22.528], [10.177, 8.264, 24.538], [1.545, 6.741, 19.037], [0.631, 0.327, 17.31], [3.18, 1.575, 23.012], [6.574, 3.978, 20.455], [10.133, 1.017, 20.818], [6.681, 0.205, 24.483], [1.854, 1.465, 18.636], [10.178, 6.823, 23.015], [4.994, 6.649, 18.849], [2.866, 7.879, 17.268], [6.66, 7.997, 19.303], [4.928, 7.938, 22.725], [0.853, 9.573, 18.944], [1.556, 0.364, 20.391], [3.947, 2.276, 16.471], [4.929, 9.411, 24.113], [8.44, 5.41, 22.529], [3.179, 0.206, 24.484], [8.426, 7.936, 22.727], [3.317, 2.887, 18.288], [3.21, 1.415, 20.952], [1.923, 4.106, 17.328], [6.675, 8.264, 24.541], [4.929, 2.689, 22.721], [6.681, 5.454, 24.484], [4.93, 4.161, 24.112], [1.426, 5.366, 20.428], [8.238, 3.824, 18.222], [10.182, 5.455, 24.488], [3.18, 5.456, 24.486], [3.18, 8.266, 24.539], [8.44, 0.158, 22.529], [1.432, 5.408, 22.529], [10.182, 0.204, 24.486], [7.647, 10.354, 16.774], [3.154, 4.165, 19.964], [8.43, 2.687, 22.726], [3.291, 6.574, 20.9], [6.516, 9.442, 20.713], [7.067, 4.699, 15.286], [1.429, 7.936, 22.728], [4.88, 9.18, 18.776], [3.254, 7.874, 19.226], [3.178, 6.826, 23.014], [6.677, 6.825, 23.015], [1.43, 9.411, 24.114], [0.008, 6.064, 17.013], [6.606, 6.613, 20.866], [0.053, 4.191, 19.569], [4.934, 0.162, 22.528], [10.181, 3.014, 24.536], [8.43, 9.41, 24.114], [6.678, 3.015, 24.537], [1.432, 2.686, 22.724], [1.432, 4.16, 24.113], [8.292, 0.076, 20.451], [3.182, 3.014, 24.538], [3.053, 9.437, 20.498], [4.955, 5.189, 20.326], [6.679, 1.577, 23.013], [10.2, 6.508, 20.879], [4.448, 6.11, 15.913], [8.433, 4.16, 24.113], [4.832, 0.115, 20.357], [6.735, 1.433, 20.819], [6.686, 2.596, 18.929], [10.181, 1.573, 23.012], [4.931, 5.411, 22.527], [9.556, 9.56, 16.959], [8.631, 8.801, 19.593], [9.329, 10.462, 13.176], [9.092, 2.188, 12.882], [9.827, 4.074, 15.494], [0.63, 9.505, 13.835], [5.22, 4.056, 18.298], [4.442, 6.927, 13.436], [5.549, 4.097, 12.549], [6.848, 8.532, 17.184], [2.26, 5.627, 13.83], [5.563, 0.089, 15.96], [7.974, 6.507, 18.534], [8.341, 2.899, 15.056], [8.325, 0.564, 15.013], [4.886, 1.543, 18.917], [2.194, 6.048, 16.159], [4.674, 8.632, 16.326], [6.308, 5.538, 16.898], [10.026, 7.66, 18.352], [10.1, 1.985, 16.986], [8.464, 5.139, 20.256], [7.636, 9.948, 12.05]]}, "structure_after_r2SCAN": {"cell_angstrom": [10.5, 10.5, 30.0], "elements": "O O O O O Si Si O Si Si Si Si O O O O O O Si O O O Si O Si Si O Si Si O O O O O O Si O O O O Si O O O O Si Si Si O O O Si Si Si O O O O O O O Si O O O Si O O Si Si O O Hf O O O Hf Hf O O O O Hf O O Hf O O Hf O Hf O O O Hf O O O O O Hf Hf O O O O O O O Hf O O O O O O O Hf Hf Hf Hf O O O O O Hf O O Hf Hf O O Hf Hf O O Hf Hf O Hf Hf O O O Y O O O O Ce O O O O O Ce O O Y Y Ce Ce O Y O", "tags": "0001110111010010110000111011001110100011000101001010110000100111100011111221121121211121112222111222211222222112111211222111222222121121121112211111111111111111111111", "positions_angstrom": [[0.65, 7.372, 8.912], [7.923, 1.244, 9.141], [8.606, 9.774, 6.128], [6.58, 2.121, 16.698], [2.759, 10.325, 11.175], [7.464, 7.058, 10.283], [7.054, 9.508, 6.57], [7.19, 5.774, 11.262], [8.249, 2.807, 9.499], [6.223, 4.471, 11.09], [3.577, 5.791, 7.503], [3.794, 0.226, 12.333], [9.646, 9.429, 8.435], [1.666, 3.479, 5.576], [8.965, 7.649, 10.44], [0.365, 2.667, 7.674], [1.835, 10.344, 15.976], [4.931, 9.556, 12.346], [6.63, 6.561, 7.306], [2.725, 1.775, 7.197], [2.504, 6.864, 6.904], [7.392, 6.573, 8.75], [5.208, 1.678, 15.894], [0.525, 1.23, 11.576], [2.007, 9.712, 14.491], [6.426, 0.661, 8.878], [5.721, 0.24, 10.247], [10.208, 2.642, 11.835], [10.016, 9.482, 6.867], [9.395, 3.806, 5.803], [9.612, 3.05, 10.367], [3.812, 6.786, 11.284], [6.338, 8.145, 10.639], [0.58, 0.2, 6.684], [7.716, 0.795, 18.555], [1.262, 1.297, 7.687], [8.175, 3.65, 8.116], [7.003, 2.709, 5.877], [7.054, 3.239, 10.505], [5.012, 4.772, 10.088], [0.353, 3.848, 6.527], [1.536, 0.612, 9.116], [5.041, 6.431, 7.594], [3.016, 0.274, 13.734], [3.737, 4.37, 6.757], [4.655, 2.856, 13.154], [5.783, 1.675, 6.186], [3.136, 2.977, 6.192], [0.649, 3.705, 12.597], [4.432, 2.27, 5.459], [5.522, 2.255, 14.378], [7.929, 3.869, 6.53], [3.56, 5.459, 10.415], [1.3, 0.15, 10.633], [6.676, 9.743, 8.143], [6.801, 7.912, 6.401], [5.627, 1.62, 7.82], [6.175, 0.134, 5.744], [4.452, 1.683, 12.064], [0.434, 5.36, 7.144], [0.163, 8.031, 6.451], [10.128, 8.413, 9.617], [0.362, 9.332, 10.728], [2.911, 8.342, 14.596], [5.707, 7.84, 14.435], [0.928, 6.899, 7.357], [2.892, 5.455, 8.934], [7.207, 5.324, 6.419], [6.225, 9.612, 11.329], [2.116, 4.358, 12.871], [2.659, 4.492, 11.344], [3.192, 3.356, 13.602], [10.21, 3.976, 17.471], [1.278, 0.163, 22.501], [10.023, 8.268, 24.511], [1.399, 6.773, 19.021], [0.493, 0.362, 17.283], [3.026, 1.579, 22.984], [6.432, 3.994, 20.401], [9.982, 1.047, 20.794], [6.527, 0.209, 24.456], [1.696, 1.506, 18.597], [10.024, 6.828, 22.987], [4.861, 6.656, 18.813], [2.731, 7.896, 17.248], [6.526, 8.015, 19.3], [4.774, 7.942, 22.697], [0.708, 9.607, 18.913], [1.405, 0.392, 20.361], [3.849, 2.29, 16.429], [4.775, 9.416, 24.086], [8.286, 5.414, 22.502], [3.025, 0.21, 24.457], [8.272, 7.94, 22.7], [3.185, 2.901, 18.252], [3.06, 1.433, 20.913], [1.804, 4.117, 17.262], [6.521, 8.268, 24.514], [4.774, 2.694, 22.694], [6.526, 5.458, 24.456], [4.775, 4.165, 24.084], [1.29, 5.389, 20.404], [8.104, 3.835, 18.163], [10.028, 5.459, 24.461], [3.025, 5.46, 24.459], [3.026, 8.27, 24.512], [8.286, 0.162, 22.502], [1.277, 5.412, 22.502], [10.027, 0.208, 24.459], [7.536, 10.355, 16.758], [3.013, 4.194, 19.905], [8.275, 2.691, 22.699], [3.144, 6.587, 20.868], [6.374, 9.458, 20.698], [6.912, 4.647, 15.274], [1.274, 7.941, 22.7], [4.749, 9.19, 18.762], [3.119, 7.889, 19.208], [3.023, 6.83, 22.986], [6.522, 6.829, 22.987], [1.275, 9.415, 24.086], [-0.103, 6.081, 17.001], [6.451, 6.616, 20.838], [-0.082, 4.239, 19.511], [4.78, 0.166, 22.501], [10.027, 3.018, 24.508], [8.275, 9.414, 24.086], [6.523, 3.02, 24.51], [1.278, 2.691, 22.697], [1.277, 4.164, 24.086], [8.152, 0.088, 20.435], [3.027, 3.019, 24.511], [2.902, 9.46, 20.458], [4.819, 5.202, 20.31], [6.524, 1.581, 22.986], [10.053, 6.524, 20.838], [4.358, 6.153, 15.921], [8.278, 4.164, 24.086], [4.684, 0.129, 20.334], [6.597, 1.446, 20.779], [6.555, 2.591, 18.896], [10.026, 1.578, 22.984], [4.776, 5.415, 22.5], [9.438, 9.566, 16.945], [8.489, 8.814, 19.587], [9.257, 10.462, 13.177], [9.069, 2.194, 12.888], [9.701, 4.124, 15.448], [0.598, 9.558, 13.775], [5.088, 4.062, 18.253], [4.332, 6.983, 13.428], [5.553, 4.095, 12.54], [6.738, 8.54, 17.181], [2.171, 5.666, 13.812], [5.442, 0.077, 15.936], [7.844, 6.51, 18.524], [8.241, 2.893, 15.04], [8.214, 0.564, 14.983], [4.746, 1.555, 18.888], [2.084, 6.077, 16.138], [4.58, 8.619, 16.338], [6.207, 5.515, 16.907], [9.891, 7.676, 18.345], [9.948, 2.01, 16.899], [8.334, 5.133, 20.237], [7.602, 9.956, 12.01]]}, "run_times": ["melt and quench of 2 cells with the learned potential PET-MAD, 64 runs (166 atoms): 2,122 to 6,489 s each on 4 vCPUs (AMD EPYC, Intel Xeon).", "r²SCAN relaxation, 128 runs (166 atoms): 437 to 18,633 s each on 16 vCPUs (AMD EPYC, Intel Xeon).", "HSE06 single point, 4 runs (166 atoms): 492 to 839 s each on 16 vCPUs (AMD EPYC)."]}